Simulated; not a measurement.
{"step": "Ni(CH3C(CH2)CH3)Cl* → NiCl* + CH3C(CH2)CH3*", "face": "Ni₂Al₃(10-11)", "about": "Part of a network of reactions for the thermal atomic layer deposition of Ni2Al3 on itself. The slab was cut from the crystal at rev-vdW-DF2's lattice (a = 4.023, c = 4.895 Å), and is 8.5 Å thick, with its lowest 56% of atoms held and Al outermost. In rev-vdW-DF2 it had the lowest surface energy of 27 endings of 9 low-index faces that aren't polar, each in its smallest cell, at chemical potentials midway between those of the film's equilibria with its two neighbouring solids. In rev-vdW-DF2's tests of this slab with Cl, CO and an adatom, a finer k-mesh than the energies' moved an energy of adsorption by up to 0.01 eV (0.9%), a wider cell (where the site was the same) by 0.01 eV (0.9%), and more held layers by 0.04 eV (2.9%), where the percentages are of those energies' mean size.", "method": "Plane-wave PAW DFT in our DFT code. rev-vdW-DF2 made the structures and vibrations, from starts that learned potentials proposed, and r²SCAN+rVV10, optB88-vdW and RPBE are single points on those structures. optB88-vdW is close kin to rev-vdW-DF2, so their agreement shows little, and RPBE has no dispersion, so it binds large fragments too weakly. A star marks what is adsorbed. Each fragment is alone in its cell on a clean face, where a film that grows is crowded and rough. Energies are electronic, with no zero-point energy unless they say so. The slab is Al60Ni30, with its lowest 50 atoms held, in a cell of 1.21 nm² by 27.5 Å, with a dipole correction. Its k-mesh is 2×2 shifted for structures and 3×3 for energies, which are extrapolated from a Gaussian smearing of 0.2 eV. Each energy had a search for lower electronic states. rev-vdW-DF2's also tested for a magnet, and the other methods have spin only where it found one. Wavenumbers are with the slab held still, so by the reduced mass the stretch of a bond to one of its atoms is too low, by up to about half where that atom is much the lighter. Reactants and products are each at their lowest found, and apart, from runs that aren't among those timed here. Atoms count as bonded within 1.22 times the sum of their covalent radii plus 0.1 Å, and hollows of different stacking aren't told apart.", "search": "The learned potential PET-MAD began 32 scans, and refined the lowest, which it also tried at 24 other places. Another learned potential climbed from 32 copies of the lowest tops. DFT tried 2 of the lowest paths, and a lower one may exist. Moves between sites and conformers are taken to be faster than the step. One calculator jumped between all these structures, which is the likely cause of any warning on its trajectory's energy.", "known_errors": ["Against 15 barriers of small molecules on Ru, Rh, Ir and NiAl, derived from measurements (three are those of functionals that match molecular beams, one of them RPBE), the mean absolute error was 0.41 eV (46% of the mean size) in rev-vdW-DF2, 0.50 (55%) in r²SCAN+rVV10, 0.35 (39%) in optB88-vdW and 0.16 (18%) in RPBE. On average rev-vdW-DF2 put the 7 from the gas 0.56 eV (77%) too low, the 5 splittings on the surface 0.29 eV (31%) too low and the 3 recombinations 0.28 eV (22%) too high. In rev-vdW-DF2, 29 differences between them of over 0.2 eV (0.87 on average) were 58% off, and 86% had the right sign. So rev-vdW-DF2 missed our pass mark (0.2 eV and 25%, with differences under 50% off and 85% right in sign). RPBE met it. Trends between faces are barely tested. No measured case had a halogen, a precursor or a large ligand, or was on Mo or a silicide.", "In all 26 whole reactions that were checked against tabulated enthalpies (of metal halides, carbonyls and RuO₄), all four methods put the way from the gaseous precursor to the film too far uphill, by a mean 1.6 to 1.9 eV a molecule (47% to 57% of the mean size). Their spread doesn't show this error, and how it's shared among the steps is unknown.", "A random 162 steps were searched again on PET-MAD alone, about three times as hard and from another seed. In rev-vdW-DF2 its top was over 0.1 eV lower (about 14% of a typical barrier) in 24, and that much higher in 11. Only 10 of the lower ones were converged saddles that lead to the products, and those were at most 0.5 eV lower.", "As a test of the program alone, VASP made r²SCAN+rVV10 single points on the same structures for 1099 steps of smaller fragments without spin. Its barriers differed from our DFT code's by a mean 0.004 eV (0.6% of their mean size), and by at most 0.03."], "outcome": "The top is a saddle that was converged on DFT's forces, with a negative curvature along its mode. DFT relaxations from its two sides gave the structures before and after it. Those could stop at 0.05 eV/Å, so either may be a shelf and no true minimum.", "top_above_the_reactants_eV": {"rev-vdW-DF2": 0.71, "r²SCAN+rVV10": 0.85, "optB88-vdW": 0.62, "RPBE": 0.52, "range": "0.33 eV, 49% of their mean size (0.23 eV without RPBE)"}, "reaction_energy_eV": {"rev-vdW-DF2": -0.39, "r²SCAN+rVV10": -0.26, "optB88-vdW": -0.47, "RPBE": -0.32, "range": "0.21 eV, 58% of their mean size (0.21 eV without RPBE)", "signs": "agree"}, "rates": {"about": "By transition-state theory, at kT/h over the highest in free energy of the top and the two sides, with no tunnelling, diffusion or count of equivalent paths. Where two fragments meet, a constant is per site, and is to be multiplied by both coverages. The adsorbate's atoms vibrate harmonically on a rigid slab, with imaginary modes and those under 50 cm⁻¹ raised to that, which understates the entropy of what is loosely bound.", "°C": [200, 300, 400], "forward": {"rev-vdW-DF2_zero_point_change_to_the_top_eV": -0.03, "rev-vdW-DF2_prefactor_over_the_top_at_300_°C_per_s": "6.9e+13", "log10_rate_constant_per_s": {"rev-vdW-DF2": [6.5, 7.8, 8.8], "r²SCAN+rVV10": [5.0, 6.6, 7.7], "optB88-vdW": [7.5, 8.7, 9.5], "RPBE": [8.6, 9.6, 10.3], "range": [3.6, 3.0, 2.6], "range_without_RPBE": [2.5, 2.1, 1.8]}}, "backward": {"rev-vdW-DF2_zero_point_change_to_the_top_eV": 0.02, "rev-vdW-DF2_prefactor_over_the_top_at_300_°C_per_s": "3.1e+14", "log10_rate_constant_per_s": {"rev-vdW-DF2": [2.4, 4.6, 6.1], "r²SCAN+rVV10": [2.4, 4.6, 6.1], "optB88-vdW": [2.6, 4.8, 6.3], "RPBE": [5.3, 7.0, 8.2], "range": [2.9, 2.4, 2.1], "range_without_RPBE": [0.2, 0.2, 0.2]}}}, "in_rev-vdW-DF2": {"apart": {"Ni(CH3C(CH2)CH3)Cl*": "Ni to 4 Al; C to 1 Al; Cl to 1 Al", "NiCl*": "Ni to 4 Al; Cl to 1 Al", "CH3C(CH2)CH3*": "C to 1 Al (×2)"}, "along_the_path": {"before": {"eV_against_the_top_on_the_structures_mesh": -0.72, "parting_Ni1–C5_Å": 2.06, "bonded": "Ni to 4 Al; C to 1 Al; Cl to 1 Al"}, "top": {"eV_against_the_top_on_the_structures_mesh": 0.0, "parting_Ni1–C5_Å": 3.2, "bonded": "Ni to 4 Al; Cl to 1 Al"}, "after": {"eV_against_the_top_on_the_structures_mesh": -0.21, "parting_Ni1–C5_Å": 4.02, "bonded": "Ni to 4 Al; Cl to 1 Al"}}, "at_the_top": {"bonds_to_the_slab_Å": {"Ni1–Al(s)": [2.35, 2.37, 2.39, 2.39], "Cl14–Al(s)": [2.36]}, "own_bonds_Å": {"C2–C5": 1.34, "C5–C6": 1.5, "C5–C10": 1.5, "Ni1–Cl14": 2.29}, "bader_charge_e": -2.27, "bader_charges_e": {"Ni1": -1.5, "C2": -0.09, "C5": -0.02, "C6": 0.02, "C10": 0.02, "Cl14": -0.74}, "work_function_eV": {"clean": 3.87, "with_it": 3.81}, "largest_move_of_a_slab_atom_Å": 0.35, "wavenumbers_cm-1": "34i 36 49 56 61 75 89 119 157 162 162 192 199 274 375 415 432 685 804 859 931 957 979 1049 1058 1261 1359 1362 1379 1409 1425 1429 1443 1630 2915 2923 2960 2966 3013 3016 3019 3099", "structure_Å": "Ni1 0.00 0.00 1.44; C2 -1.15 -3.06 3.15; H3 -0.50 -3.89 2.86; H4 -2.21 -3.16 2.91; C5 -0.67 -2.01 3.84; C6 0.78 -1.91 4.23; H7 1.22 -0.95 3.90; H8 1.37 -2.73 3.81; H9 0.87 -1.93 5.33; C10 -1.56 -0.90 4.30; H11 -1.21 0.08 3.93; H12 -1.56 -0.83 5.40; H13 -2.60 -1.04 3.97; Cl14 1.04 1.74 2.52; Al(s) 1.61 -1.01 -0.01; Al(s) -1.65 0.94 0.00; Al(s) 1.02 1.71 0.16; Al(s) -0.99 -1.66 0.11"}}, "run_times": ["a search for a fragment's poses with the learned potential PET-MAD (104 atoms): 1,028 s on 16 vCPUs (AMD EPYC).", "a search for a step's saddles with the learned potential PET-MAD (104 atoms): 3,579 s on 16 vCPUs (Intel Xeon).", "rev-vdW-DF2 search for a saddle and its ends in our DFT code, with the learned potential PET-MAD choosing the steps, 2 runs (104 atoms): 818 to 1,851 s each on 16 vCPUs (AMD EPYC).", "rev-vdW-DF2 relaxation of a slab in our DFT code (90 atoms): 31 s on 16 vCPUs (AMD EPYC).", "rev-vdW-DF2 single point on a slab in our DFT code, with a search for lower electronic states, 3 runs (90 to 104 atoms): 22 to 999 s each on 16 vCPUs (AMD EPYC, Intel Xeon).", "r²SCAN+rVV10 single point on a slab in our DFT code, with a search for lower electronic states, 2 runs (90 to 104 atoms): 209 to 414 s each on 16 vCPUs (Intel Xeon).", "optB88-vdW single point on a slab in our DFT code, with a search for lower electronic states, 2 runs (90 to 104 atoms): 123 to 191 s each on 16 vCPUs (Intel Xeon).", "RPBE single point on a slab in our DFT code, with a search for lower electronic states, 2 runs (90 to 104 atoms): 48 to 205 s each on 16 vCPUs (AMD EPYC, Intel Xeon).", "searches for saddles and their ends with a learned potential, and not DFT (104 atoms): 28 s on one shared H100.", "rev-vdW-DF2 force constants of an adsorbate by finite differences in our DFT code, 3 runs (104 atoms): 598 to 845 s each on 16 vCPUs (AMD EPYC, Intel Xeon)."]}